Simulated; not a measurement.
{"formula": "CuFe2O2(PO4)2", "space_group": "P2_1/c", "property": "lattice thermal conductivity", "of": {"temperature_K": 300}, "method": {"name": "harmonic phonons by finite displacements in r²SCAN+U", "program": "Our DFT code for the forces and phonopy 4.13 for the interpolation, with our own scripts for the force constants and sums", "known_error": "In our tests of r²SCAN, 11 of 136 crystals with a measured structure had an imaginary mode, and in 7 crystals whose lowest mode was at 20i to 73i cm⁻¹, VASP's lay within 9 cm⁻¹ of it."}, "notes": ["The electrons are smeared by 0.15 eV, which weakens any anomaly that comes from the Fermi surface.", "r²SCAN can invent an imaginary mode in a magnetic metal: in our test it gave a stable ferromagnet (hcp Co) a large one, in two programs.", "The k-points can move a metal's low modes far: in our tests a denser mesh raised one by half in one metal, and made a large imaginary one real in another.", "Wavevectors q are in the reciprocal axes of the conventional cell.", "The remaining notes are on the crystal's structure and ground state.", "r²SCAN binds monovalent Cu in oxides too weakly against divalent Cu and the metal, by about 0.1 eV for each Cu atom in our test against measurement. So it makes Cu₂O unstable against CuO and Cu, though the real one is stable.", "r²SCAN+U can choose the wrong magnetic order, or give one to a crystal that really has none."], "caution": "Some of these results are doubtful; see the notes after them.", "structure": {"cell": {"a": 6.836, "b": 8.026, "c": 6.972, "beta": 117.89}, "sites": [["Cu", "2a", 0, 0, 0], ["Fe", "4e", 0.2531, 0.2243, 0.4762], ["P", "4e", 0.2596, 0.5953, 0.2543], ["O", "4e", 0.073, 0.7143, 0.1187], ["O", "4e", 0.1547, 0.0341, 0.8503], ["O", "4e", 0.2181, 0.142, 0.2036], ["O", "4e", 0.334, 0.014, 0.6218], ["O", "4e", 0.4488, 0.6922, 0.4308]], "relaxed_in": "r²SCAN+U (U = 2.5 eV on Fe)", "starting_structure": "a calculated one from the Materials Project"}, "values": {"conductivity_W_per_m_K": null}, "ground_state": {"method": "r²SCAN+U", "program": "our DFT code", "energy_above_hull_meV_per_atom": 109, "magnetic_order": "antiferromagnetic"}, "notes_on_the_results": {"notes": ["No conductivity was calculated, since the Boltzmann equation needs every phonon to be real.", "The imaginary modes weren't calculated again with more k-points, although too few can make one where the bands are steep.", "There are imaginary modes at 4 of the 8 wavevectors that were calculated. The lowest calculated mode is 75i cm⁻¹ at q = (1/2, 0, 0). It has 50% of its kinetic energy on O, 22% on Cu and 19% on Fe. O moves furthest. So the crystal, as calculated, would distort at 0 K, unless zero-point motion prevents it. Heat can make such a structure stable, which harmonic phonons can't show.", "The remaining notes are on the crystal's structure and ground state.", "The ground state's Fermi level lies about 0.5 eV below a gap of about 0.4 eV, with 4 holes between them for every 60 atoms.", "The crystal comes out as a metal with its U, which suits insulators: a U favours moments, and an order of charges or orbitals that would open a gap can be missed."]}, "run_times": {"this_property": ["Our DFT code, r²SCAN+U single point, 215 runs (spin-polarised): from 97 s (60 atoms, 64 k-points) to 12 min (120 atoms, 32 k-points) on 16 vCPUs, summing to 14 h.", "phonopy, phonon spectrum and thermal properties from given force constants (30 atoms): 4 s on 4 vCPUs (AMD EPYC).", "phonopy, phonon density of states from given force constants (30 atoms): 3 s on 4 vCPUs (AMD EPYC).", "Together these used 217 vCPU-hours."]}}